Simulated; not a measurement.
{"formula": "ZnSO4", "space_group": "Pnma", "property": "surface energy and band edges", "of": {"face": "(1 1 0)", "termination": "O, with O at 0.97 Å beneath it as cut"}, "method": {"name": "r²SCAN on a slab, with HSE06 for the band edges that are marked so", "program": "dft", "known_error": "In our tests on ten faces, ionisation energies were on average 0.4 eV off in HSE06 and 0.8 in r²SCAN, and up to 1.1 and 1.7 too low (MgO), and seven faces' affinities 0.3 and 0.4 eV off on average, and up to 0.9 and 1.2; the surface energy is untested."}, "notes": ["The band edges are the crystal's own, and leave out the face's states in the gap.", "The cut isn't flat, but goes round some atoms.", "The cut breaks 11.6 Zn–O (1.97 to 2.28 Å) bonds per nm², for the two new faces together.", "The slab is bare and stoichiometric. A learned potential (PET-OMat) chose its cut and starting positions, from which r²SCAN relaxed it, with its middle held. A reconstruction may have been missed.", "The remaining notes are on the crystal's structure and ground state.", "The gap in r²SCAN is typically 20 to 30% too narrow, by our tests."], "caution": "Some of these results are doubtful; see the notes after them.", "structure": {"cell": {"a": 8.615, "b": 6.678, "c": 4.763}, "sites": [["Zn", "4a", 0, 0, 0], ["S", "4c", 0.1785, 0.25, 0.4709], ["O", "4c", 0.1261, 0.25, 0.7676], ["O", "4c", 0.353, 0.25, 0.453], ["O", "8d", 0.125, 0.0663, 0.3331]], "relaxed_in": "r²SCAN", "starting_structure": "a measured one from the Crystallography Open Database", "slab": {"atoms": 72, "thickness_A": 15.8, "surface_cell": {"a": 4.76, "b": 10.9, "gamma": 90.0}}}, "values": {"surface_energy_J_per_m2": 0.47, "ionisation_energy_eV": 8.42, "electron_affinity_eV": 3.58, "ionisation_energy_hse06_eV": 9.38, "electron_affinity_hse06_eV": 3.14, "gap_at_face_eV": 4.33, "filled_surface_states_above_valence_top_eV": 0.21, "empty_surface_states_below_conduction_bottom_eV": 0.31, "tensile_surface_stress_averaged_over_directions_N_per_m": 0.9, "outer_atoms_move_out_from_slab_middle_A": {"O": 0.07}}, "ground_state": {"method": "r²SCAN", "program": "dft", "energy_above_hull_meV_per_atom": 0, "magnetic_order": "none"}, "notes_on_the_results": {"notes": ["The surface energy isn't converged with thickness: a thinner slab gives 0.53 J/m².", "Relaxed in a learned potential, the crystal itself gains a little by distorting, which may have lowered this surface energy by up to 0.02 J/m².", "Another cut of this face gives 0.51 J/m²."]}, "run_times": {"this_property": ["The learned potential PET-OMat, first guess at the structure, which DFT may not use (24 atoms): 15 s on 4 vCPUs (AMD EPYC).", "The learned potential PET-OMat, screening and relaxations of candidate slabs, 4 runs: from 3.2 min (at most 128 atoms, 1 face) to 14 min (at most 128 atoms, 12 faces) on 16 vCPUs (AMD EPYC), summing to 25 min.", "r²SCAN relaxation in a fixed cell, 2 runs (cell with vacuum, 6 steps): 51 s (48 atoms, 8 k-points) and 60 s (72 atoms, 4 k-points) on 4 vCPUs (Intel Xeon 6975P-C).", "r²SCAN relaxation in a fixed cell, 8 runs (cell with vacuum): from 15 s (48 atoms, 8 k-points, 6 steps) to 91 s (120 atoms, 4 k-points, 8 steps) on 16 vCPUs, summing to 6.7 min.", "r²SCAN single point, 9 runs: from 6 s (24 atoms, 45 k-points) to 1.9 min (72 atoms, 9 k-points, cell with vacuum) on 4 vCPUs, summing to 5.0 min.", "r²SCAN single point, 9 runs (cell with vacuum): from 15 s (72 atoms, 10 k-points) to 56 s (72 atoms, 15 k-points) on 16 vCPUs, summing to 4.7 min.", "r²SCAN single point with band energies, 5 runs (cell with vacuum): from 68 s (72 atoms, 10 k-points, bands at 18 k-points) to 3.1 min (120 atoms, 9 k-points, bands at 16 k-points) on 16 vCPUs (Intel Xeon), summing to 8.6 min.", "r²SCAN single point with band energies, 2 runs (24 atoms, bands at 1 k-point): 6 s (24 k-points) and 13 s (45 k-points) on 4 vCPUs.", "HSE06 single point, 6 runs: from 25 s (24 atoms, 24 k-points) to 2.8 min (48 atoms, 6 k-points, cell with vacuum) on 16 vCPUs (Intel Xeon), summing to 10 min.", "Together these used 15 vCPU-hours.", "These runs were for 5 cuts of its faces together."]}}